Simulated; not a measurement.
{"formula": "Li5VO4", "space_group": "P-1", "property": "electric field gradients and quadrupole couplings", "method": {"name": "r²SCAN+U (U = 1 eV on V)", "program": "dft", "known_error": "In our tests on 74 crystals, none a known magnet or with a U, 83 quadrupole couplings lay typically 10% from the measured ones, but small ones can be far off, and in four salts with nearly degenerate d orbitals Fe's Mössbauer splittings were mostly 1.6 to 3 times too large."}, "notes": ["The gradients are for atoms at rest. Vzz is the tensor's principal value of largest size. A coupling is the size of eQVzz/h, for the isotope's tabulated quadrupole moment Q (Stone, IAEA, INDC(NDS)-0833, 2021). A site's number counts its element's sites in the structure's order.", "The gradients are those of the magnetic state, whose order, uneven filling of the orbitals or slight distortion can give a site a gradient or an asymmetry that the structure's symmetry forbids. Where it makes a site's atoms differ, the largest is given. An NQR line leaves out the hyperfine field of that order, which would split it.", "The remaining notes are on the crystal's structure and ground state.", "In our tests on oxides, the gap in r²SCAN with a U missed measured ones by 0.5 eV on average, and was about as often too wide as too narrow.", "r²SCAN+U can choose the wrong magnetic order, or give one to a crystal that really has none.", "With a U, an order of the d orbitals can distort a crystal far more than it really does."], "caution": "Some of these results are doubtful; see the notes after them.", "structure": {"cell": {"a": 3.106, "b": 5.05, "c": 5.261, "alpha": 88.12, "beta": 88.49, "gamma": 88.94}, "sites": [["Li", "1a", 0, 0, 0], ["Li", "2i", 0.0057, 0.6224, 0.6753], ["Li", "2i", 0.4966, 0.6575, 0.1522], ["V", "1f", 0.5, 0, 0.5], ["O", "2i", 0.0128, 0.225, 0.6595], ["O", "2i", 0.4962, 0.7554, 0.8101]], "relaxed_in": "r²SCAN+U (U = 1 eV on V)", "starting_structure": "a calculated one from the Open Quantum Materials Database"}, "values": {"sites": {"Li1": {"Vzz_1e21_V_per_m2": -0.111, "asymmetry": 0.48, "isotope": "7Li", "quadrupole_coupling_size_MHz": 0.107, "highest_NQR_line_MHz": 0.056}, "Li2": {"Vzz_1e21_V_per_m2": 0.146, "asymmetry": 0.83, "isotope": "7Li", "quadrupole_coupling_size_MHz": 0.142, "highest_NQR_line_MHz": 0.079}, "Li3": {"Vzz_1e21_V_per_m2": -0.152, "asymmetry": 0.77, "isotope": "7Li", "quadrupole_coupling_size_MHz": 0.147, "highest_NQR_line_MHz": 0.081}, "V": {"Vzz_1e21_V_per_m2": -5.22, "asymmetry": 0.96, "Vzz_axis": "towards a neighbouring O", "isotope": "51V", "quadrupole_coupling_size_MHz": 6.57, "highest_NQR_line_MHz": 1.27}, "O1": {"Vzz_1e21_V_per_m2": -2.59, "asymmetry": 0.44, "isotope": "17O", "quadrupole_coupling_size_MHz": 1.6, "highest_NQR_line_MHz": 0.464}, "O2": {"Vzz_1e21_V_per_m2": -2.63, "asymmetry": 0.94, "isotope": "17O", "quadrupole_coupling_size_MHz": 1.63, "highest_NQR_line_MHz": 0.435}}}, "ground_state": {"method": "r²SCAN+U", "program": "dft", "energy_above_hull_meV_per_atom": 29, "magnetic_order": "antiferromagnetic"}, "notes_on_the_results": {"notes": ["By Löwdin's projections, V's d orbitals hold 3.34 electrons, and dxy + dx²−y² − (dxz + dyz)/2 − dz² is −0.64, with z along the axis of Vzz. These counts move charge from anions to cations, so they compare only between sites with like neighbours, and to about 0.03 electron. A positive imbalance makes Vzz more positive, but uneven p orbitals, which aren't counted, often outweigh it.", "Where the asymmetry is near 1, Vzz's sign and axis say little.", "The remaining notes are on the crystal's structure and ground state.", "The crystal's relaxation began in space group P2/m with 10 atoms in the primitive cell, and didn't keep that symmetry.", "The electrons with a U may settle in several states, and this is the lowest that a search found in this cell."]}, "run_times": {"this_property": ["r²SCAN+U single point with electric field gradients (20 atoms, 240 k-points, spin-polarised): 18 s on 16 vCPUs (Intel Xeon).", "r²SCAN+U single point (20 atoms, 240 k-points, spin-polarised): 44 s on 16 vCPUs (Intel Xeon).", "Together these used 17 vCPU-minutes."]}}